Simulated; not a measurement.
{"material": "amorphous Hf₅₈Mg₄₂ oxide", "nominal_atomic_percent": {"Hf": 22.48, "Mg": 16.28, "O": 61.24}, "how_its_cells_were_made": "The learned potential PET-MAD-S 1.6 cooled 6 melts of about 98 atoms (starting temperature 4100 to 4400 K) at 90 to 280 K/ps, with its pressure corrected to DFT's, to 45% of their starting temperature, and then to 300 K in a few ps. VASP, in r²SCAN+rVV10 without spin, then relaxed each glass's atoms and volume at 0 K. Springs kept the hot anions from pairing. So fast a quench leaves more disorder than a real glass has, and the composition may really crystallise or unmix.", "cell": "Number 4 of 6. One cell's values scatter about the glass's.", "atoms_in_the_cell": {"Hf": 22, "Mg": 16, "O": 60}, "structure": {"method": "A learned potential's quench, last relaxed in r²SCAN+rVV10 by our DFT code.", "cubic_cell_side_angstrom": 10.589, "positions_angstrom": {"Hf": [[2.57, 2.71, 0.45], [1.33, 0.16, 1.96], [8.09, 2.03, 6.4], [1.22, 8.97, 9.77], [7.62, 4.47, 1.74], [8.43, 6.35, 6.7], [2.46, 7.51, 2.43], [7.14, 1.62, 0.28], [4.51, 1.09, 5.9], [5.37, 6.45, 7.44], [6.3, 9.92, 2.94], [9.97, 1.07, 9.33], [9.81, 4.27, 4.54], [2.71, 3.75, 6.29], [8.87, 9.24, 0.94], [7.07, 9.39, 5.93], [9.79, 7.81, 3.86], [6.7, 6.75, 3.73], [5.22, 2.64, 3.34], [8.21, 3.99, 9.05], [5.53, 7.49, 0.23], [2.8, 5.57, 9.71]], "Mg": [[10.39, 3.78, 1.0], [4.02, 9.33, 7.84], [9.69, 0.41, 4.15], [3.94, 8.07, 4.88], [6.21, 4.25, 5.66], [6.97, 9.35, 8.93], [2.17, 0.98, 7.95], [1.68, 10.04, 5.02], [4.19, 10.28, 0.06], [0.56, 3.55, 8.2], [0.61, 6.38, 7.53], [4.43, 5.28, 2.27], [1.91, 2.67, 3.55], [5.15, 2.81, 8.85], [9.89, 9.31, 7.01], [9.03, 6.75, 9.68]], "O": [[8.48, 5.88, 3.53], [3.58, 2.63, 4.73], [2.07, 8.96, 1.04], [7.27, 5.64, 8.31], [5.8, 8.57, 4.44], [6.5, 6.16, 5.68], [1.02, 2.32, 1.75], [4.6, 4.71, 6.74], [1.42, 2.43, 6.84], [0.02, 10.58, 0.38], [3.98, 6.64, 3.56], [9.45, 2.23, 4.97], [9.61, 7.61, 7.85], [10.12, 9.53, 2.64], [6.74, 3.69, 10.52], [8.26, 7.86, 5.25], [6.23, 2.31, 5.35], [8.4, 0.03, 6.95], [6.93, 2.75, 8.02], [1.79, 7.26, 8.97], [10.16, 8.03, 0.02], [8.23, 0.02, 9.79], [3.73, 3.76, 9.78], [3.73, 3.42, 2.16], [7.71, 10.54, 4.37], [1.21, 2.08, 9.51], [3.05, 0.86, 1.18], [10.2, 6.13, 5.61], [1.25, 4.09, 4.71], [1.12, 0.84, 3.84], [6.78, 2.53, 2.12], [4.74, 6.26, 9.33], [3.92, 2.19, 7.41], [9.32, 3.76, 2.64], [5.95, 4.54, 3.63], [5.1, 8.98, 1.55], [0.39, 10.23, 8.27], [2.82, 10.14, 9.19], [7.49, 8.0, 10.43], [9.06, 2.51, 10.52], [7.87, 8.26, 2.64], [7.53, 0.13, 1.6], [5.4, 1.21, 10.12], [1.97, 4.95, 7.8], [6.25, 6.11, 1.71], [8.27, 4.24, 6.0], [8.84, 5.14, 0.29], [4.03, 7.71, 6.76], [9.44, 2.49, 7.95], [5.14, 8.93, 9.46], [10.53, 9.22, 5.2], [6.93, 8.02, 7.44], [5.62, 10.37, 6.94], [2.99, 10.42, 6.35], [2.63, 9.0, 3.73], [4.99, 0.64, 3.72], [0.71, 6.85, 2.98], [3.52, 6.49, 0.92], [1.48, 4.55, 0.25], [9.84, 5.1, 8.37]]}}, "density": {"method": "The volume that VASP's r²SCAN+rVV10 gave after the learned potential's quench.", "known_error": "It was 4% from the measured density (root mean square) in 45 oxide glasses and dense films.", "g_per_cm3": 7.38}, "thermal_conductivity": {"method": "Calculated by the harmonic theory of Allen and Feldman, in r²SCAN+rVV10 without spin, by our plane-wave PAW DFT code. That relaxed the cell's atoms again at its volume, to 0.003 eV/Å, and found its force constants by perturbation theory, at 500 eV and Γ. They were interpolated to 4×4×4 wavevectors, with the long-ranged forces of the Born charges. A mode's diffusivity sums its couplings to the others by the heat flux, and we gave that sum's delta function a Gaussian's standard deviation of 1.2 meV, which is four spacings of the lower half of the modes. The modes have Bose–Einstein statistics, and the structure is frozen at every temperature. Anharmonicity, the long free paths of sound waves, any electrons' heat and a film's interfaces are left out.", "known_error": "It usually reads low, and it failed its check on films. For about 55 bulk oxide glasses at room temperature, it gave a median 0.8 of the measured value, and 0.65 to 1.1 for eight in ten. About a quarter of those were measured as diffusivities, which we multiplied by our own heat capacities. For 19 oxide and nitride films the median was 0.8 too, but that range was 0.5 to 1.6, and it predicted the changes between one laboratory's films no better than assuming none. In–Zn and In–Ga–Zn oxides read 0.45 to 0.75, and no oxide of Hf or Zr could be checked. Other temperatures are nearly unchecked, and the cold values can be much lower still, as Si₃N₄'s was at 100 K.", "at_300_k_w_per_m_k": 0.821, "along_x_y_and_z_at_300_k_w_per_m_k": [0.801, 0.868, 0.792], "by_temperature_w_per_m_k": {"100 K": 0.374, "150 K": 0.54, "200 K": 0.667, "250 K": 0.757, "300 K": 0.821, "400 K": 0.899, "500 K": 0.941, "600 K": 0.967}}, "dielectric_response": {"method": "Perturbation theory in r²SCAN+rVV10 by our DFT code, on a shifted 2×2×2 mesh, with the ions' part from the harmonic modes at Γ. One soft mode can dominate that part in a cell.", "known_error": "These weren't themselves checked against measurements. In 356 oxide cells both constants were a median 2% above those of a method in VASP, whose static constant erred by about 25% against measured oxides. That one was 1.6 to 1.8 times too high for five of nine films with much La or Zr, and only 0.4 to 0.6 of the four highest measured constants, those of Nb₂O₅, SrTa₂O₆, LaLuO₃ and a bismuth borate.", "electronic_dielectric_constant": 3.79, "static_dielectric_constant": 16.6, "mean_born_charges_e": {"Hf": 4.75, "Mg": 2.08, "O": -2.3}}, "notes_on_the_results": {"remarks": ["1 of the 6 melts showed Bragg peaks at first, and ended amorphous only when cooled again, faster."]}, "run_times": ["r²SCAN+rVV10 relaxation, perturbation theory with a field and Allen–Feldman sums in our DFT code (98 atoms): 458 s on 16 vCPUs (AMD EPYC)."]}